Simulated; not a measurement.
{"film": "amorphous Ga–Zn oxide (Ga:Zn = 1:5)", "atoms_in_a_cell": {"Ga": 12, "Zn": 60, "O": 78}, "method": "Plane-wave PAW calculations in our DFT code, on periodic amorphous cells of about 72 metal atoms, which a learned potential quenched and r²SCAN relaxed. The other methods are single points there, and the nuclei are at rest. DD-PBE0 has 1/ε∞ of exact exchange, and HISS is a double range-separated hybrid. DD-RSH-CAM has Thomas and Fermi's range here, counting the d shells, which isn't fitted to ε(q) as the published method's is. In the gaps that share is 0.288 and that range 1.29 Å⁻¹, while for ε∞ DD-PBE0's share is 1.11 over r²SCAN's ε∞ of the cell. The structures are from the one k-point (¼, ¼, ¼), and the levels and masses from a 2×2×2 mesh that includes Γ. Permittivities are by perturbation theory, with the field on a shifted 2×2×2 mesh. The middle of the smooth cutoff is at 540 eV, or 510 in the hybrids and 570 in TASK, and the ageing's trials were at 330.", "film's_making": "The film is modelled by 7 cubic, periodic and stoichiometric cells of 150 atoms, with no surface and no hydrogen of their own. A learned potential cooled each from a melt, at 30 K/ps from 1,900 to 700 K, at no pressure. Most compositions were cooled more slowly, but those like this one then tend to crystallise. 1 more of this film's cells was dropped for beginning to crystallise. r²SCAN relaxed the cells to zero pressure, though a cube keeps a shear stress of about 1 GPa, and aged them: it put a vacancy (neutral, and +2) or a proton at each O, or a hydride beside each metal atom, relaxed, undid that and relaxed again, and kept any form that was over 0.04 eV lower with no O–O or metal–metal bond. A wider search can still find lower ones. A sputtered or ALD film isn't made so, and its structure may differ.", "definitions": "The gap is from the highest filled level to the lowest empty one. The former is a localised tail state, so it isn't a Tauc gap. An edge's zero is the electrostatic potential within 0.5 Å of the O nuclei, less the free atom's, as a mean. It depends on the PAW datasets, so only changes between films in one method mean anything. Those aren't band offsets, since the zero moves with O's neighbours, as a core level does. The mass is the mean of three at the conduction band's minimum, with no carriers. The ions' part is harmonic and at fixed strain, and one soft mode can raise it greatly, so a film's is its cells' median. A metal atom is bonded to each O within 2.65 Å for In, 2.4 for Ga and 2.5 for Zn. The number of atoms that a state is spread over is the inverse of the sum of their shares' squares. Bragg strength is the mean of the three largest |⟨exp(ik·r)⟩|², and crystal-like atoms are counted by Steinhardt's q₆, each for the more ordered of the cations and the anions. A cell that passed 0.35 or 25% was dropped.", "known_errors": "In one cell of InGaZnO₄, Γ alone gave gaps within 0.05 eV (1.1%) of this mesh's in r²SCAN, TASK, HSE06, PBE0, DD-RSH-CAM and G₀W₀, and finer meshes raised r²SCAN's ε∞ by 0.4%. G₀W₀'s gap there, at Γ, was 21% wider from HSE06 than from r²SCAN. Before any ageing, eight cells of InGaZnO₄ that were three times as large had mean gaps at Γ 11 ± 4% narrower in r²SCAN and 7 ± 2% in HSE06 than eight of this size (with standard errors). So the gap isn't converged in size, probably since a larger cell holds a deeper tail state. In r²SCAN those cells were 1.3 ± 0.8% denser, and their mean bonds 0.1 to 0.2% longer. For ten cells drawn at random across the films, r²SCAN in VASP (at 600 eV, with its own PAW datasets) gave gaps at Γ 1.2 to 2.7% narrower than our DFT code's, and pressures of 0.8 to 1.1 GPa, which our DFT code's stiffnesses turn into 0.8 to 1.2% more volume. With harder datasets, at 750 eV and Γ alone, one of them had −0.6 GPa.", "lab_check": "Against measured films, r²SCAN's densities of InGaZnO₄, In₂O₃ and Ga₂O₃ were 2.3% off and the peaks of six bond lengths 0.9% (root mean squares), within our bars of 5 and 2%. Ten measured gaps, of eight compositions from In:Ga:Zn 1:0:1 to Ga₂O₃, were compared with the nearest of ours. On average HSE06's were 21% too narrow, which misses our bar of 15%, r²SCAN's 56%, TASK's 25% and those of G₀W₀ on r²SCAN 6%, while HISS's were 8% too wide, DD-PBE0's 9% and DD-RSH-CAM's 34%. A measured gap is an extrapolated onset, which leaves out the tail states that set these. HSE06's changes with composition were off by 18% of the measured changes (0.14 eV), within our bar of 50%. With no bar set, for InGaZnO₄ and Ga₂O₃ the root of DD-PBE0's ε∞ was 3 to 5% under the refractive index at 620 to 980 nm, and that ε∞ with the ions' part was 1 and 10% over the static permittivity. The masses and edges weren't checked.", "cell": 1, "structure_in_r²SCAN": {"cube's_side_Å": 12.428, "positions_Å": ["Ga 11.120 10.884 3.750", "Ga 3.019 4.595 11.152", "Ga 7.655 8.997 4.174", "Ga 10.000 9.874 6.486", "Ga 12.016 10.053 9.344", "Ga 10.466 2.872 11.354", "Ga 11.026 5.667 4.429", "Ga 7.424 7.212 8.978", "Ga 9.237 10.057 1.387", "Ga 9.281 2.926 8.534", "Ga 1.898 10.674 7.454", "Ga 5.965 2.283 11.849", "Zn 4.911 10.986 3.074", "Zn 12.224 0.935 8.340", "Zn 8.979 0.531 5.955", "Zn 4.974 9.251 7.884", "Zn 2.554 1.703 9.556", "Zn 9.133 5.471 10.569", "Zn 3.301 1.045 3.530", "Zn 1.980 7.478 12.173", "Zn 2.806 9.826 10.104", "Zn 7.434 11.023 8.607", "Zn 8.322 0.136 2.871", "Zn 0.553 4.110 9.079", "Zn 2.918 1.640 0.065", "Zn 8.907 3.333 4.331", "Zn 0.933 3.290 3.945", "Zn 1.975 1.502 6.640", "Zn 1.813 11.013 4.267", "Zn 5.959 4.695 9.893", "Zn 6.445 1.797 8.880", "Zn 10.597 5.920 7.688", "Zn 6.330 11.372 5.553", "Zn 2.680 8.131 5.713", "Zn 4.782 9.353 0.145", "Zn 0.064 0.209 11.416", "Zn 1.183 5.356 6.360", "Zn 7.040 4.337 6.826", "Zn 4.965 7.325 10.826", "Zn 7.551 7.825 1.037", "Zn 3.494 3.581 4.778", "Zn 9.783 8.563 9.364", "Zn 2.754 8.686 2.483", "Zn 0.112 8.425 4.581", "Zn 11.205 3.555 1.989", "Zn 4.586 12.211 8.031", "Zn 6.352 1.588 3.881", "Zn 7.780 9.894 11.131", "Zn 2.670 11.449 0.675", "Zn 1.894 4.636 1.361", "Zn 4.668 3.540 1.937", "Zn 3.461 6.073 3.080", "Zn 9.461 5.383 1.253", "Zn 5.253 8.062 4.834", "Zn 0.208 9.831 1.337", "Zn 9.049 0.233 11.780", "Zn 9.915 12.123 9.059", "Zn 3.659 3.679 7.892", "Zn 0.289 6.823 1.928", "Zn 12.157 5.278 11.811", "Zn 6.875 5.528 3.424", "Zn 6.554 12.176 0.748", "Zn 0.621 0.503 2.042", "Zn 8.342 6.881 5.852", "Zn 11.208 1.151 4.127", "Zn 11.422 3.143 6.482", "Zn 4.973 11.945 10.945", "Zn 5.877 5.655 0.579", "Zn 8.036 2.765 1.181", "Zn 5.133 6.409 7.479", "Zn 10.790 8.004 12.054", "Zn 0.291 7.780 7.730", "O 10.117 4.108 7.483", "O 10.130 2.093 5.377", "O 5.563 2.857 10.197", "O 8.053 9.148 2.445", "O 5.982 0.037 9.378", "O 1.152 12.320 7.383", "O 9.071 3.494 10.289", "O 11.749 7.043 3.494", "O 7.715 5.981 1.630", "O 1.598 5.723 11.454", "O 1.105 9.504 3.119", "O 7.123 0.612 5.382", "O 10.321 1.416 8.393", "O 6.011 9.881 4.389", "O 10.871 10.044 2.152", "O 7.253 6.003 10.399", "O 4.792 0.958 12.329", "O 11.299 9.821 5.198", "O 8.092 2.114 2.985", "O 11.068 9.147 7.884", "O 5.501 7.741 9.034", "O 5.830 7.675 0.182", "O 3.566 7.752 3.994", "O 0.012 4.916 1.318", "O 9.736 12.081 4.098", "O 11.888 3.781 10.649", "O 8.953 8.873 12.402", "O 2.295 6.882 1.646", "O 2.530 0.737 1.754", "O 7.201 6.381 7.307", "O 3.519 10.584 8.376", "O 12.205 2.152 2.769", "O 7.619 2.697 7.765", "O 6.309 12.307 2.652", "O 9.797 3.466 0.618", "O 2.436 4.383 3.236", "O 4.685 2.510 3.602", "O 1.886 9.889 5.855", "O 6.972 7.259 4.411", "O 3.593 11.747 4.271", "O 3.240 11.241 11.285", "O 3.382 8.436 11.301", "O 2.547 3.761 9.550", "O 3.181 3.588 0.361", "O 0.156 5.823 8.097", "O 3.574 1.527 7.940", "O 8.564 8.997 5.756", "O 8.683 11.747 1.077", "O 0.117 12.087 3.791", "O 12.281 4.416 5.151", "O 11.865 11.835 9.622", "O 7.897 9.045 9.307", "O 6.174 10.645 11.963", "O 7.441 4.423 4.943", "O 10.035 4.638 3.213", "O 3.812 10.105 1.657", "O 0.620 11.573 0.581", "O 5.136 5.376 2.473", "O 9.445 6.716 9.041", "O 4.393 7.902 6.585", "O 5.978 10.810 7.328", "O 9.234 11.410 7.253", "O 0.978 7.296 5.984", "O 4.634 5.449 11.233", "O 10.328 6.114 12.041", "O 11.090 9.193 10.604", "O 10.186 6.460 5.842", "O 5.347 4.591 7.976", "O 10.755 1.099 11.645", "O 0.537 2.630 7.655", "O 2.946 4.556 6.319", "O 1.625 1.321 11.083", "O 0.159 8.115 0.422", "O 8.586 11.507 10.247", "O 1.208 9.383 8.772", "O 7.520 1.354 12.274", "O 6.242 3.602 0.689", "O 2.145 2.028 4.841"], "greatest_shear_stress_from_being_held_cubic_GPa": 1.6}, "network_in_r²SCAN": {"percent_of_atoms_by_their_number_of_bonds": {"Ga": {"4": 92, "5": 8}, "Zn": {"3": 5, "4": 90, "5": 5}, "O": {"3": 31, "4": 68, "5": 1}}, "bonds'_quartiles_Å": {"Ga–O": [1.823, 1.846, 1.879], "Zn–O": [1.938, 1.987, 2.032]}, "percent_of_linked_polyhedra_that_share": {"a corner": 88, "an edge": 12, "a face": 0}, "radius_of_a_cell's_widest_void_to_the_nuclei_Å": 2.8, "Bragg_strength": 0.16, "percent_of_crystal-like_atoms": 0, "mean_Bader_charges_e": {"Ga": 1.92, "Zn": 1.29, "O": -1.29}}, "edge_states_in_HSE06": {"highest_filled": {"atoms_that_it_is_spread_over": 6, "percent_on": {"Ga": 0, "Zn": 14, "O": 86}}, "lowest_empty": {"atoms_that_it_is_spread_over": 137, "percent_on": {"Ga": 7, "Zn": 48, "O": 45}}}, "warnings_on_these_values": ["permittivities: soft_polar_mode"], "values": {"gap, in eV": {"r²SCAN": 1.38, "TASK": 2.44, "HSE06": 2.58, "HISS": 3.5, "DD-PBE0": 3.65, "DD-RSH-CAM": 4.47, "G₀W₀ on r²SCAN": 2.96}, "valence edge against a reference at the O atoms, in eV": {"r²SCAN": -10.04, "TASK": -10.55, "HSE06": -10.9, "HISS": -11.96, "DD-PBE0": -11.6, "DD-RSH-CAM": -12.47}, "conduction edge against a reference at the O atoms, in eV": {"r²SCAN": -8.65, "TASK": -8.12, "HSE06": -8.33, "HISS": -8.46, "DD-PBE0": -7.95, "DD-RSH-CAM": -8.0}, "electron's effective mass, in m₀": {"r²SCAN": 0.243, "TASK": 0.309, "HSE06": 0.283}, "optical permittivity ε∞": {"r²SCAN": 3.95, "DD-PBE0": 3.42}, "ions' part of the static permittivity": {"r²SCAN": 7.6}, "density, in g/cm³": {"r²SCAN": 5.2}, "mean Ga–O bond, in Å": {"r²SCAN": 1.858}, "mean Zn–O bond, in Å": {"r²SCAN": 1.992}, "mean number of bonds of Ga": {"r²SCAN": 4.08}, "mean number of bonds of Zn": {"r²SCAN": 4.0}, "mean number of bonds of O": {"r²SCAN": 3.71}}, "ageing_in_r²SCAN": {"trials": 306, "of_which_lowered_the_cell": 0, "lower_forms_taken": 0, "each_cell's_fall_in_energy_eV": [0.0], "like_trials_afterwards_at_random_sites": 24, "falls_of_over_0.04_eV_in_those": []}, "note_on_the_runs": "A run of the ageing, or of its test, holds dozens to hundreds of relaxations, of which only the longest gives the steps and atoms below. A figure in a warning there is one run's.", "run_times": ["anneals by molecular dynamics, and relaxations with a learned potential, and not DFT, 5 runs (150 atoms): 112 to 1,038 s each on one shared H100.", "r²SCAN relaxation of the atoms and the volume, in our DFT code (150 atoms): 38 s on 16 vCPUs (AMD EPYC).", "r²SCAN relaxations that age the cell, in our DFT code (151 atoms): 797 s on one H200.", "permittivities by perturbation theory, in r²SCAN and then DD-PBE0, in our DFT code (150 atoms): 130 s on one H200.", "single points in r²SCAN, TASK, HSE06, HISS, DD-PBE0, DD-RSH-CAM, with the search for lower states, in our DFT code (150 atoms): 136 s on one H200.", "G₀W₀ on r²SCAN, in our DFT code (150 atoms): 30 s on one H200.", "effective masses by perturbation theory, in r²SCAN, TASK and HSE06, in our DFT code (150 atoms): 29 s on one H200.", "r²SCAN relaxations that test the cell's ageing, in our DFT code (149 atoms): 75 s on one H200."]}